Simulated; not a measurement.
{"formula": "CrRhO4", "space_group": "I4_1md", "property": "Bader charges", "method": {"name": "r²SCAN+U (U = 1 eV on Cr), with Bader's analysis of the density", "program": "our DFT code", "known_error": "In our tests on over 100 crystals, our DFT code's and VASP's mean charges of an element differed by 0.01 e in the median, and by about 0.3 e at most, in perchlorates, where our DFT code's match a calculation with all the electrons."}, "notes": ["Sites are numbered by element in the order of the structure's list, and are given only where an element's atoms differ by 0.05 e or more.", "A Bader charge is not an oxidation state: in a salt it's usually smaller, and in an alloy it also counts how the atoms share the space.", "Our own script averages the atoms' charges, and gives any maximum of the density on a bond between two like atoms of a non-metal or metalloid to those atoms.", "Electrons between the atoms, as in an electride, count as an atom's unless the density has a maximum there.", "The remaining notes are on the crystal's structure and ground state.", "r²SCAN+U can choose the wrong magnetic order, or give one to a crystal that really has none."], "caution": "The crystal's structure or ground state is in some doubt; see the notes after the results.", "structure": {"cell": {"a": 6.315, "c": 6.009}, "sites": [["Cr", "4a", 0, 0, 0], ["Rh", "4a", 0, 0, 0.4958], ["O", "8b", 0, 0.1935, 0.7538], ["O", "8b", 0, 0.1976, 0.242]], "relaxed_in": "r²SCAN+U (U = 1 eV on Cr)", "starting_structure": "a calculated one from the Alexandria database"}, "values": {"mean_charges_e": {"Cr": 2.06, "Rh": 1.73, "O": -0.95}, "charges_of_unlike_sites_e": {"O1": -0.92, "O2": -0.98}, "mean_basin_volumes_Å3": {"Cr": 7.0, "Rh": 10.5, "O": 10.6}}, "ground_state": {"method": "r²SCAN+U", "program": "our DFT code", "energy_above_hull_meV_per_atom": 1, "magnetic_order": "ferrimagnetic"}, "notes_on_the_results": {"notes": ["The remaining notes are on the crystal's structure and ground state.", "The crystal comes out as a metal with its U, which suits insulators: a U favours moments, and an order of charges or orbitals that would open a gap can be missed.", "The ground state leaves out spin–orbit coupling, which is strong on Rh, and can change or remove the moments, and with them the order and any gap."]}, "run_times": {"this_property": ["Our DFT code, r²SCAN+U single point with Bader charges (12 atoms, 9×9×9 k-mesh, spin-polarised): 20 s on 16 vCPUs (AMD EPYC)."]}}